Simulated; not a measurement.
{"formula": "AgInSe2", "space_group": "I-42d", "property": "the electronic and static permittivities, Born charges and optical vibrations at Γ", "method": {"name": "the dielectric response, starting from the crystal as relaxed in HSE06", "program": "our DFT code", "as_run": ["Our DFT code calculated the response to a field and the vibrations at Γ by perturbation theory in HSE06, for the relaxed crystal. The force constants come from a coarser k-mesh than usual, and are corrected by the change that r²SCAN shows between the two."], "in_general": "Perturbation theory gives the electronic permittivity and, except in most magnets, the Born charges. Where it can't take the ground state's functional, another stands in. Harmonic vibrations give the ions' part. Against measurements, r²SCAN's electronic permittivity was typically 5% off (HSE06's 2%), at worst 31% high or 66% low, and the top frequency 3%. Across 120 crystals, r²SCAN's static permittivity was typically 4% off below 20, and 21% above. Our DFT code gives the electrons' response and force constants. A repeat uses VASP. Our own scripts take slopes where runs give only forces or Berry phases, impose symmetry and sum rules, find the modes, and apply Gonze and Lee's formulas."}, "notes": ["Our DFT code calculated the response to a field and the vibrations at Γ by perturbation theory in HSE06, for the relaxed crystal. The force constants come from a coarser k-mesh than usual, and are corrected by the change that r²SCAN shows between the two."], "caution": "Some of these results are doubtful; see the notes after them.", "structure": {"cell": {"a": 6.168, "c": 11.895}, "sites": [["Ag", "4a", 0, 0, 0], ["In", "4b", 0, 0, 0.5], ["Se", "8d", 0.2598, 0.25, 0.125]], "relaxed_in": "HSE06", "starting_structure": "a measured one from the Crystallography Open Database"}, "values": {"electronic_permittivity": null, "static_permittivity": null, "refractive_index": null, "birefringence": null, "lowest_optical_vibration_at_Γ_in_cm⁻¹": null, "highest_vibration_at_Γ_without_the_longitudinal_shift_in_cm⁻¹": null, "highest_vibration_at_Γ_with_the_longitudinal_shift_in_cm⁻¹": null}, "notes_on_the_results": {"notes": ["This tool's values are printed only as calculated, and are too unsure to count as results. The response to a field didn't converge with the k-points of our usual mesh, and no finer one was run.", "Electronic permittivity ε∞, with the ions held: 6.57 in the plane of a and b and 6.61 along c, with a mean of 6.58. Well below the gap and above the vibrations, the mean gives a refractive index of 2.565, and the birefringence is 0.007, with the higher index for a field along c.", "Born charges in e, as means over directions: Ag +1.29, In +2.86, Se −2.07 (principal values −2.80, −1.87 and −1.55).", "Static permittivity, with the ions free and the cell held: 9.44 in the plane of a and b and 9.94 along c, with a mean of 9.61. Of the 3.03 that the ions add to the mean, 0.90 comes from the vibration at 196 cm⁻¹ (kinetic energy 50% In and 50% Se), 0.66 from that at 138 cm⁻¹ (70% Se and 23% Ag) and 0.43 from that at 208 cm⁻¹ (71% Se and 29% In). The lowest vibration that adds 0.1 or more is at 108 cm⁻¹ (52% Ag, 30% In and 18% Se), and adds 0.31. The polar vibrations' mean frequency, weighted by what each adds and taken over inverse squares, is 157 cm⁻¹. That leaves out those under 108 cm⁻¹, which together add only 0.07.", "Optical vibrations at Γ, without the longitudinal shift, in cm⁻¹: 31* (×2), 48*, 54, 65* (×2), 108* (×2), 127, 138*, 143, 144* (×2), 164, 192, 196* (×2), 201, 208*, 209* (×2). Those marked * are infrared-active. The lowest one's kinetic energy is 67% Ag and 26% Se, and the highest one's 70% Se and 30% In. With the field that a long polar wave brings, the highest frequency in any direction is 231 cm⁻¹, and that vibration's kinetic energy is 64% Se and 35% In."], "on_the_method": {"caveats": ["This tool's values are printed only as calculated, and are too unsure to count as results."]}}, "run_times": {"this_calculation": ["Our DFT code, HSE06 DFPT Γ-point phonons with their ground state (8 atoms, 3×3×3 k-mesh): 4.8 min on 16 vCPUs (AMD EPYC).", "Our DFT code, r²SCAN DFPT Γ-point phonons with their ground state (8 atoms, 3×3×3 k-mesh): 3.7 min on 4 vCPUs (Intel Xeon).", "Our DFT code, r²SCAN DFPT Γ-point phonons with their ground state (8 atoms, 200 k-points): 3.5 min on 16 vCPUs (AMD EPYC).", "Our DFT code, HSE06 single point (8 atoms, 32 k-points): 24 s on 16 vCPUs (AMD EPYC).", "Our DFT code, HSE06 DFPT permittivity and Born charges with their ground state (8 atoms, 32 k-points): 8.4 min on 16 vCPUs (AMD EPYC).", "Together these used 4.8 vCPU-hours."]}}